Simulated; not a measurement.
{"series": "Core levels after adsorption of InMe3 on metals with adsorbed O", "what_changes": "the metal, with its usual cover of O", "about": "These values are gathered from the members' own records, and the series may have further members that aren't given here. A pair of members is compared in the methods that have both. The methods disagree on it if two put it in opposite orders, each by more than any stated margin, and it's otherwise too close to tell if one is within that margin. Signs are counted likewise. A percentage is null where the mean size is within the margin. Agreement between methods doesn't show that they're right.", "quantities": [{"quantity": "In 3d5/2 binding energy from the Fermi level, in eV", "methods_and_checks": ["Plane-wave PAW DFT in VASP 6.6.1, as the difference of total energies with and without a core hole, corrected on a surface for the hole's periodic images. Each functional takes the same structure, which r²SCAN+rVV10 in our DFT code relaxed, mostly from a learned potential's proposal. Each element's binding energies are tied to one measured line, so the functionals' agreement on their size shows little, and it's their changes between members that test them. The runs have a frozen core, and on our test molecules r²SCAN's 2p shifts of Al, Si, P and S were on average 6 to 7% larger than all-electron PySCF's, by up to 0.6 eV, and some metals' were off by as large a share or more. A small shift whose initial- and final-state parts nearly cancel can be off by a larger one. A member with unlike atoms of an element gives the sort that its note names. Unless the quantity names an element, that atom can be of another element from one member to the next, as the one that binds comes first. Outside metals each face has its own zero, its vacuum level, so a change of binding energy between faces includes that of their potentials, and spectra wouldn't show it as it stands. Members can differ in their site and coverage, and their own records have the known errors."], "members": [{"member": "Mo(110), with half a layer of O in threefold hollows (2×1)", "note": "3d5/2 of In in InMe3, bonded to 3 C, and to O of the surface; its sort is unchecked against measurements", "r²SCAN": 443.58, "RPBE": 443.59, "PBEsol": 443.53}, {"member": "Ru(0001), with a quarter layer of O in hcp hollows (2×2)", "note": "3d5/2 of In in InMe3, bonded to 3 C, and to 3 Ru of the surface; its sort is unchecked against measurements", "r²SCAN": 443.03, "RPBE": 443.06, "PBEsol": 443.05}, {"member": "Ir(111), with a quarter layer of O in fcc hollows (2×2)", "note": "3d5/2 of In in InMe3, bonded to 3 C, and to 3 Ir of the surface; its sort is unchecked against measurements", "r²SCAN": 442.53, "RPBE": 442.6, "PBEsol": 442.59}], "agreement": {"margin": 0.1, "all methods": {"on_each_member's_sign": {"agree": 3, "disagree": 0}, "on_each_pair's_order": {"agree": 3, "disagree": 0}}, "RPBE against r²SCAN": {"on_each_member's_sign": {"agree": 3, "disagree": 0}, "on_each_pair's_order": {"agree": 3, "disagree": 0}, "mean_difference": 0.0367, "mean_absolute_difference_as_percent_of_the_mean_size": 0.0, "mean_absolute_difference_in_changes_between_members_as_percent_of_their_mean_size": 5.7}, "PBEsol against r²SCAN": {"on_each_member's_sign": {"agree": 3, "disagree": 0}, "on_each_pair's_order": {"agree": 3, "disagree": 0}, "mean_difference": 0.01, "mean_absolute_difference_as_percent_of_the_mean_size": 0.0, "mean_absolute_difference_in_changes_between_members_as_percent_of_their_mean_size": 10.5}}}, {"quantity": "shift from free InMe3's In bonded to 3 C, in eV", "methods_and_checks": ["Plane-wave PAW DFT in VASP 6.6.1, as the difference of total energies with and without a core hole, corrected on a surface for the hole's periodic images. Each functional takes the same structure, which r²SCAN+rVV10 in our DFT code relaxed, mostly from a learned potential's proposal. Each element's binding energies are tied to one measured line, so the functionals' agreement on their size shows little, and it's their changes between members that test them. The runs have a frozen core, and on our test molecules r²SCAN's 2p shifts of Al, Si, P and S were on average 6 to 7% larger than all-electron PySCF's, by up to 0.6 eV, and some metals' were off by as large a share or more. A small shift whose initial- and final-state parts nearly cancel can be off by a larger one. A member with unlike atoms of an element gives the sort that its note names. Unless the quantity names an element, that atom can be of another element from one member to the next, as the one that binds comes first. Outside metals each face has its own zero, its vacuum level, so a change of binding energy between faces includes that of their potentials, and spectra wouldn't show it as it stands. Members can differ in their site and coverage, and their own records have the known errors."], "members": [{"member": "Mo(110), with half a layer of O in threefold hollows (2×1)", "note": "3d5/2 of In in InMe3, bonded to 3 C, and to O of the surface; counted from free InMe3's In bonded to 3 C; its sort is unchecked against measurements", "r²SCAN": -1.82, "RPBE": -1.9, "PBEsol": -1.82}, {"member": "Ru(0001), with a quarter layer of O in hcp hollows (2×2)", "note": "3d5/2 of In in InMe3, bonded to 3 C, and to 3 Ru of the surface; counted from free InMe3's In bonded to 3 C; its sort is unchecked against measurements", "r²SCAN": -2.25, "RPBE": -2.31, "PBEsol": -2.15}, {"member": "Ir(111), with a quarter layer of O in fcc hollows (2×2)", "note": "3d5/2 of In in InMe3, bonded to 3 C, and to 3 Ir of the surface; counted from free InMe3's In bonded to 3 C; its sort is unchecked against measurements", "r²SCAN": -2.25, "RPBE": -2.33, "PBEsol": -2.18}], "agreement": {"margin": 0.1, "all methods": {"on_each_member's_sign": {"agree": 3, "disagree": 0}, "on_each_pair's_order": {"agree": 2, "disagree": 0, "too_close_to_tell": 1}}, "RPBE against r²SCAN": {"on_each_member's_sign": {"agree": 3, "disagree": 0}, "on_each_pair's_order": {"agree": 2, "disagree": 0, "too_close_to_tell": 1}, "mean_difference": -0.0733, "mean_absolute_difference_as_percent_of_the_mean_size": 3.5, "mean_absolute_difference_in_changes_between_members_as_percent_of_their_mean_size": 4.7}, "PBEsol against r²SCAN": {"on_each_member's_sign": {"agree": 3, "disagree": 0}, "on_each_pair's_order": {"agree": 2, "disagree": 0, "too_close_to_tell": 1}, "mean_difference": 0.0567, "mean_absolute_difference_as_percent_of_the_mean_size": 2.7, "mean_absolute_difference_in_changes_between_members_as_percent_of_their_mean_size": 23.3}}}, {"quantity": "C 1s binding energy from the Fermi level, in eV", "methods_and_checks": ["Plane-wave PAW DFT in VASP 6.6.1, as the difference of total energies with and without a core hole, corrected on a surface for the hole's periodic images. Each functional takes the same structure, which r²SCAN+rVV10 in our DFT code relaxed, mostly from a learned potential's proposal. Each element's binding energies are tied to one measured line, so the functionals' agreement on their size shows little, and it's their changes between members that test them. The runs have a frozen core, and on our test molecules r²SCAN's 2p shifts of Al, Si, P and S were on average 6 to 7% larger than all-electron PySCF's, by up to 0.6 eV, and some metals' were off by as large a share or more. A small shift whose initial- and final-state parts nearly cancel can be off by a larger one. A member with unlike atoms of an element gives the sort that its note names. Unless the quantity names an element, that atom can be of another element from one member to the next, as the one that binds comes first. Outside metals each face has its own zero, its vacuum level, so a change of binding energy between faces includes that of their potentials, and spectra wouldn't show it as it stands. Members can differ in their site and coverage, and their own records have the known errors."], "members": [{"member": "Mo(110), with half a layer of O in threefold hollows (2×1)", "note": "1s of C in InMe3, bonded to 3 H and In; the mean of 2 at 282.75 and 1 at 282.68 in r²SCAN; its sort is unchecked against measurements", "r²SCAN": 282.72, "RPBE": 282.81, "PBEsol": 282.8}, {"member": "Ru(0001), with a quarter layer of O in hcp hollows (2×2)", "note": "1s of C in InMe3, bonded to 3 H and In; its sort is unchecked against measurements", "r²SCAN": 282.54, "RPBE": 282.61, "PBEsol": 282.63}, {"member": "Ir(111), with a quarter layer of O in fcc hollows (2×2)", "note": "1s of C in InMe3, bonded to 3 H and In; its sort is unchecked against measurements", "r²SCAN": 281.88, "RPBE": 282.03, "PBEsol": 282.05}], "agreement": {"margin": 0.1, "all methods": {"on_each_member's_sign": {"agree": 3, "disagree": 0}, "on_each_pair's_order": {"agree": 3, "disagree": 0}}, "RPBE against r²SCAN": {"on_each_member's_sign": {"agree": 3, "disagree": 0}, "on_each_pair's_order": {"agree": 3, "disagree": 0}, "mean_difference": 0.103, "mean_absolute_difference_as_percent_of_the_mean_size": 0.0, "mean_absolute_difference_in_changes_between_members_as_percent_of_their_mean_size": 9.5}, "PBEsol against r²SCAN": {"on_each_member's_sign": {"agree": 3, "disagree": 0}, "on_each_pair's_order": {"agree": 3, "disagree": 0}, "mean_difference": 0.113, "mean_absolute_difference_as_percent_of_the_mean_size": 0.0, "mean_absolute_difference_in_changes_between_members_as_percent_of_their_mean_size": 10.7}}}, {"quantity": "shift from free InMe3's C bonded to 3 H and In, in eV", "methods_and_checks": ["Plane-wave PAW DFT in VASP 6.6.1, as the difference of total energies with and without a core hole, corrected on a surface for the hole's periodic images. Each functional takes the same structure, which r²SCAN+rVV10 in our DFT code relaxed, mostly from a learned potential's proposal. Each element's binding energies are tied to one measured line, so the functionals' agreement on their size shows little, and it's their changes between members that test them. The runs have a frozen core, and on our test molecules r²SCAN's 2p shifts of Al, Si, P and S were on average 6 to 7% larger than all-electron PySCF's, by up to 0.6 eV, and some metals' were off by as large a share or more. A small shift whose initial- and final-state parts nearly cancel can be off by a larger one. A member with unlike atoms of an element gives the sort that its note names. Unless the quantity names an element, that atom can be of another element from one member to the next, as the one that binds comes first. Outside metals each face has its own zero, its vacuum level, so a change of binding energy between faces includes that of their potentials, and spectra wouldn't show it as it stands. Members can differ in their site and coverage, and their own records have the known errors."], "members": [{"member": "Mo(110), with half a layer of O in threefold hollows (2×1)", "note": "1s of C in InMe3, bonded to 3 H and In; the mean of 2 at -1.51 and 1 at -1.57 in r²SCAN; counted from free InMe3's C bonded to 3 H and In; its sort is unchecked against measurements", "r²SCAN": -1.53, "RPBE": -1.62, "PBEsol": -1.52}, {"member": "Ru(0001), with a quarter layer of O in hcp hollows (2×2)", "note": "1s of C in InMe3, bonded to 3 H and In; counted from free InMe3's C bonded to 3 H and In; its sort is unchecked against measurements", "r²SCAN": -1.6, "RPBE": -1.7, "PBEsol": -1.54}, {"member": "Ir(111), with a quarter layer of O in fcc hollows (2×2)", "note": "1s of C in InMe3, bonded to 3 H and In; counted from free InMe3's C bonded to 3 H and In; its sort is unchecked against measurements", "r²SCAN": -1.75, "RPBE": -1.83, "PBEsol": -1.69}], "agreement": {"margin": 0.1, "all methods": {"on_each_member's_sign": {"agree": 3, "disagree": 0}, "on_each_pair's_order": {"agree": 2, "disagree": 0, "too_close_to_tell": 1}}, "RPBE against r²SCAN": {"on_each_member's_sign": {"agree": 3, "disagree": 0}, "on_each_pair's_order": {"agree": 2, "disagree": 0, "too_close_to_tell": 1}, "mean_difference": -0.09, "mean_absolute_difference_as_percent_of_the_mean_size": 5.5, "mean_absolute_difference_in_changes_between_members_as_percent_of_their_mean_size": 9.1}, "PBEsol against r²SCAN": {"on_each_member's_sign": {"agree": 3, "disagree": 0}, "on_each_pair's_order": {"agree": 2, "disagree": 0, "too_close_to_tell": 1}, "mean_difference": 0.0433, "mean_absolute_difference_as_percent_of_the_mean_size": 2.7, "mean_absolute_difference_in_changes_between_members_as_percent_of_their_mean_size": 22.7}}}, {"quantity": "shift from the substrate's own line, of a surface atom that the species has changed, in eV", "methods_and_checks": ["Plane-wave PAW DFT in VASP 6.6.1, as the difference of total energies with and without a core hole, corrected on a surface for the hole's periodic images. Each functional takes the same structure, which r²SCAN+rVV10 in our DFT code relaxed, mostly from a learned potential's proposal. Each element's binding energies are tied to one measured line, so the functionals' agreement on their size shows little, and it's their changes between members that test them. The runs have a frozen core, and on our test molecules r²SCAN's 2p shifts of Al, Si, P and S were on average 6 to 7% larger than all-electron PySCF's, by up to 0.6 eV, and some metals' were off by as large a share or more. A small shift whose initial- and final-state parts nearly cancel can be off by a larger one. A member with unlike atoms of an element gives the sort that its note names. Unless the quantity names an element, that atom can be of another element from one member to the next, as the one that binds comes first. Outside metals each face has its own zero, its vacuum level, so a change of binding energy between faces includes that of their potentials, and spectra wouldn't show it as it stands. Members can differ in their site and coverage, and their own records have the known errors."], "members": [{"member": "Ru(0001), with a quarter layer of O in hcp hollows (2×2)", "note": "3d5/2 of surface Ru bonded to O and 9 Ru, and to In of the species; its sort is unchecked against measurements", "r²SCAN": 0.07, "RPBE": 0.06, "PBEsol": 0.07}, {"member": "Ir(111), with a quarter layer of O in fcc hollows (2×2)", "note": "4f7/2 of surface Ir bonded to O and 9 Ir, and to In of the species; its sort is unchecked against measurements", "r²SCAN": -0.12, "RPBE": -0.11, "PBEsol": -0.1}], "agreement": {"margin": 0.1, "all methods": {"on_each_member's_sign": {"agree": 0, "disagree": 0, "too_close_to_tell": 2}, "on_each_pair's_order": {"agree": 1, "disagree": 0}}, "RPBE against r²SCAN": {"on_each_member's_sign": {"agree": 1, "disagree": 0, "too_close_to_tell": 1}, "on_each_pair's_order": {"agree": 1, "disagree": 0}, "mean_difference": 0.0, "mean_absolute_difference_as_percent_of_the_mean_size": null, "mean_absolute_difference_in_changes_between_members_as_percent_of_their_mean_size": 10.5}, "PBEsol against r²SCAN": {"on_each_member's_sign": {"agree": 0, "disagree": 0, "too_close_to_tell": 2}, "on_each_pair's_order": {"agree": 1, "disagree": 0}, "mean_difference": 0.01, "mean_absolute_difference_as_percent_of_the_mean_size": null, "mean_absolute_difference_in_changes_between_members_as_percent_of_their_mean_size": 10.5}}}]}